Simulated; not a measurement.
{"material": "amorphous B₆₆Zr₁₆Al₁₃Si₅ oxynitride with 38% N", "family": "silicate glasses and oxynitrides", "design": {"base": "B", "second": "Si", "second_percent": 5, "third": "Zr", "third_percent": 16, "fourth": "Al", "fourth_percent": 13, "nitrogen": 38}, "nominal_atomic_percent": {"Al": 5.53, "B": 28.1, "N": 21.82, "O": 35.6, "Si": 2.13, "Zr": 6.81}, "method": "One cell of this glass, which learned potentials quenched from the melt and DFT then relaxed. One cell's values scatter about the glass's. Springs kept the hot anions from pairing. So fast a quench leaves more disorder than a real glass has, and the composition may really crystallise or unmix. VASP then calculated the cells in r²SCAN+rVV10 at one k-point, without spin. A cell counts as relaxed if no force is over 0.15 eV/Å. A learned potential proposes how the ions follow a strain or a field, and directions in which it slides are pinned. That can leave one cell's modulus a fifth too high. The moduli are Voigt's averages, an upper bound. Neighbours are counted within 1.32 times the cation's usual distance to its three nearest anions, and their means are over the cations. The mean bond length averages each kind of bond's median. The formation energy is from the elements' crystals and molecules, whose runs had their own cutoff and k-meshes, with no correction. The electrons' responses are plain r²SCAN's. The spectrum is of independent electrons on a finer mesh, with the empty bands raised by HSE06's shift. Tauc's line is fitted where α is 30,000 to 200,000 per cm, and no gap is given where it ends well below the cells' lowest transitions. The index is at 633 nm, from ε∞ in a finite field, with that spectrum's dispersion.", "check_against_measurements": {"summary": "Against measurements on dense films and bulk glasses of oxides and oxynitrides, this method's mean error, and its root-mean-square error in a change, were: density 1% low and 5% (45 cases); Young's modulus 18% low and 21% (29 cases); index 1% high and 3% (34 cases); dielectric constant κ 3% low and 37% (76 cases); Tauc gap 13% low and 23% (31 cases, and 1 with no value). Over amorphous materials of all sorts, they were 1% high and 2% for 50 bond lengths, and 1% high and 13% for 53 coordination numbers. No formation energy or thermal conductivity was compared.", "properties": {"density": {"bar": "met", "least_change_taken_as_resolved": "12%"}, "Young's modulus": {"bar": "missed, with an error in a change of 21% (23% among films), against a bar of 11% and 64% for predicting no change", "least_change_taken_as_resolved": "26%"}, "refractive index": {"bar": "missed, with an error in a change of 4.1% among films, against a bar of 3.5% and 19% for predicting no change", "least_change_taken_as_resolved": "7%"}, "dielectric constant κ": {"bar": "missed, with an error in a change of 37% (45% among films), against a bar of 15% and 90% for predicting no change", "least_change_taken_as_resolved": "57%"}, "Tauc gap": {"bar": "missed, with an error in a change of 23%, against a bar of 9% and 39% for predicting no change", "least_change_taken_as_resolved": "26%"}, "mean bond length": {"bar": "missed, with an error in a change of 2.7% among films, against a bar of 2% and 22% for predicting no change", "least_change_taken_as_resolved": "4%"}, "mean coordination number": {"bar": "missed, with an error in a change of 13% (15% among films), against a bar of 10% and 69% for predicting no change", "least_change_taken_as_resolved": "17%"}}}, "atoms_in_the_cell": {"Al": 6, "B": 28, "N": 22, "O": 36, "Si": 2, "Zr": 7}, "density_g_per_cm3": 3.137, "youngs_modulus_gpa": 116.22, "mean_coordination": 3.698, "mean_bond_length_angstrom": 1.689, "formation_energy_ev_per_atom": -2.161, "bulk_modulus_gpa": 88.036, "shear_modulus_gpa": 45.399, "failures": [], "structure_from_the_learned_potential": {"cubic_cell_side_angstrom": 10.271, "positions_angstrom": {"Al": [[7.95, 4.085, 8.049], [4.79, 0.017, 5.192], [7.15, 4.978, 3.154], [6.79, 9.814, 1.474], [0.077, 9.716, 9.546], [9.057, 1.712, 0.279]], "B": [[3.392, 6.033, 7.877], [8.489, 5.805, 1.116], [6.881, 8.799, 4.231], [2.611, 2.685, 3.808], [0.303, 6.909, 0.279], [4.087, 2.441, 5.756], [4.49, 6.042, 2.385], [6.769, 4.154, 0.507], [7.997, 1.26, 8.475], [2.502, 4.893, 3.266], [8.617, 2.807, 5.102], [0.397, 5.013, 1.949], [0.416, 3.685, 3.956], [6.476, 7.237, 1.494], [8.479, 1.511, 2.98], [5.216, 0.618, 9.715], [1.701, 0.902, 7.476], [6.372, 1.917, 1.217], [3.179, 8.201, 6.667], [2.477, 0.277, 9.778], [0.31, 0.317, 2.219], [1.488, 6.696, 6.352], [2.413, 6.261, 1.212], [0.291, 3.746, 9.371], [5.541, 5.539, 9.023], [5.708, 1.347, 7.503], [8.502, 8.147, 0.301], [7.024, 4.417, 5.815]], "N": [[7.729, 1.512, 1.674], [1.868, 3.913, 4.184], [7.031, 0.751, 7.557], [9.804, 4.103, 8.175], [7.701, 4.619, 1.413], [5.505, 0.786, 0.874], [7.803, 7.058, 0.989], [1.764, 5.401, 2.161], [9.694, 0.79, 3.198], [6.235, 4.375, 4.61], [4.931, 1.475, 6.332], [9.84, 8.012, 10.032], [7.237, 5.432, 6.806], [3.794, 6.539, 1.27], [9.984, 3.216, 5.117], [9.923, 5.802, 0.994], [4.216, 5.053, 8.631], [3.627, 7.458, 7.878], [1.926, 7.976, 6.021], [1.616, 0.073, 8.667], [5.891, 6.897, 9.034], [3.889, 5.235, 3.443]], "O": [[8.522, 5.661, 3.937], [4.981, 9.705, 9.159], [4.028, 3.789, 5.986], [4.414, 10.085, 3.509], [0.087, 0.437, 0.848], [9.149, 0.651, 8.927], [2.152, 2.294, 7.544], [2.253, 5.677, 7.121], [5.707, 8.321, 1.194], [4.65, 6.244, 5.838], [7.753, 8.389, 6.986], [1.448, 0.522, 6.236], [1.697, 6.887, 0.201], [0.322, 6.003, 6.032], [7.828, 2.471, 9.093], [2.69, 2.278, 2.532], [1.663, 4.088, 9.345], [6.594, 9.883, 5.184], [2.962, 1.505, 10.228], [6.763, 7.577, 4.782], [5.913, 6.267, 2.404], [3.298, 1.938, 4.738], [6.609, 4.599, 9.418], [10.126, 4.031, 2.762], [7.233, 9.186, 3.03], [9.116, 0.21, 5.957], [1.479, 10.0, 2.761], [7.961, 2.257, 4.034], [2.831, 9.513, 0.382], [7.945, 9.374, 0.254], [7.781, 3.221, 6.192], [5.875, 3.156, 0.886], [5.168, 1.746, 8.772], [4.267, 8.955, 6.206], [10.147, 3.033, 0.148], [9.646, 8.22, 4.581]], "Si": [[4.694, 4.928, 4.955], [7.721, 9.923, 6.445]], "Zr": [[3.359, 0.453, 2.04], [8.676, 6.782, 5.457], [0.884, 3.995, 6.7], [0.41, 9.824, 4.806], [4.241, 7.907, 9.886], [3.319, 3.135, 8.999], [5.836, 7.338, 7.007]]}}, "structure_relaxed_by_dft": {"cubic_cell_side_angstrom": 10.265, "positions_angstrom": {"Al": [[7.958, 4.086, 8.043], [4.77, 0.038, 5.213], [7.157, 4.989, 3.146], [6.796, 9.802, 1.463], [0.07, 9.695, 9.53], [9.065, 1.703, 0.272]], "B": [[3.378, 6.034, 7.871], [8.492, 5.788, 1.092], [6.86, 8.81, 4.219], [2.627, 2.665, 3.825], [0.308, 6.883, 0.242], [4.069, 2.44, 5.785], [4.495, 6.006, 2.358], [6.767, 4.149, 0.494], [7.996, 1.253, 8.468], [2.499, 4.869, 3.236], [8.615, 2.778, 5.105], [0.396, 4.98, 1.915], [0.412, 3.663, 3.942], [6.481, 7.227, 1.492], [8.473, 1.518, 2.965], [5.19, 0.628, 9.728], [1.714, 0.918, 7.511], [6.369, 1.921, 1.214], [3.144, 8.21, 6.676], [2.476, 0.265, 9.799], [0.311, 0.315, 2.216], [1.464, 6.689, 6.345], [2.418, 6.224, 1.174], [0.298, 3.762, 9.387], [5.548, 5.552, 9.006], [5.702, 1.349, 7.523], [8.494, 8.128, 0.272], [7.02, 4.416, 5.811]], "N": [[7.731, 1.513, 1.655], [1.867, 3.892, 4.159], [7.016, 0.732, 7.58], [9.814, 4.106, 8.179], [7.694, 4.609, 1.402], [5.51, 0.785, 0.881], [7.811, 7.046, 0.992], [1.764, 5.375, 2.13], [9.695, 0.808, 3.187], [6.243, 4.381, 4.598], [4.928, 1.494, 6.358], [9.829, 7.977, 9.984], [7.23, 5.429, 6.802], [3.808, 6.478, 1.228], [9.986, 3.189, 5.111], [9.924, 5.774, 0.952], [4.219, 5.066, 8.617], [3.605, 7.457, 7.873], [1.889, 7.977, 6.041], [1.623, 0.074, 8.684], [5.911, 6.905, 9.023], [3.887, 5.214, 3.418]], "O": [[8.525, 5.688, 3.923], [4.953, 9.704, 9.167], [4.027, 3.798, 5.956], [4.428, 10.067, 3.529], [0.086, 0.411, 0.839], [9.166, 0.659, 8.904], [2.193, 2.309, 7.6], [2.254, 5.665, 7.096], [5.71, 8.312, 1.199], [4.636, 6.253, 5.813], [7.755, 8.387, 6.96], [1.419, 0.57, 6.265], [1.707, 6.865, 0.164], [0.299, 5.986, 6.029], [7.834, 2.472, 9.084], [2.763, 2.277, 2.541], [1.668, 4.116, 9.384], [6.57, 9.89, 5.192], [2.968, 1.489, 10.259], [6.742, 7.583, 4.763], [5.916, 6.247, 2.395], [3.258, 1.905, 4.786], [6.612, 4.593, 9.392], [10.107, 4.02, 2.749], [7.238, 9.216, 3.029], [9.09, 0.269, 5.942], [1.484, 10.011, 2.776], [7.947, 2.256, 4.027], [2.823, 9.482, 0.403], [7.934, 9.359, 0.224], [7.788, 3.218, 6.201], [5.855, 3.158, 0.874], [5.158, 1.753, 8.79], [4.219, 8.983, 6.217], [10.151, 3.023, 0.158], [9.612, 8.259, 4.605]], "Si": [[4.696, 4.932, 4.932], [7.71, 9.931, 6.437]], "Zr": [[3.367, 0.422, 2.057], [8.67, 6.793, 5.462], [0.891, 3.981, 6.692], [0.407, 9.85, 4.822], [4.236, 7.897, 9.868], [3.323, 3.158, 9.078], [5.814, 7.34, 6.994]]}}, "run_times": ["melt and quench on the learned potential PET-MAD-S 1.6 (with VASP's single points, to correct its pressure), 6 runs (101 atoms): 4,401 to 6,890 s each on 4 vCPUs (AMD EPYC, Intel Xeon).", "r²SCAN+rVV10 relaxation in VASP, 6 runs (101 atoms): 254 to 1,056 s each on 16 vCPUs (AMD EPYC).", "r²SCAN response to a field in VASP, 4 runs (101 atoms): 826 to 1,568 s each on 16 vCPUs (AMD EPYC, Intel Xeon).", "r²SCAN+rVV10 force constants in VASP, 4 runs (101 atoms): 388 to 1,370 s each on 16 vCPUs (AMD EPYC, Intel Xeon).", "r²SCAN+rVV10 elastic constants in VASP, 5 runs (101 atoms): 566 to 1,083 s each on 16 vCPUs (AMD EPYC, Intel Xeon).", "HSE06 levels in VASP, 4 runs (101 atoms): 101 to 141 s each on 16 vCPUs (AMD EPYC, Intel Xeon).", "r²SCAN optical spectrum in VASP, 4 runs (101 atoms): 373 to 588 s each on 16 vCPUs (AMD EPYC).", "r²SCAN+rVV10 elastic constants in VASP, with no result: 858 s on 16 vCPUs (AMD EPYC)."]}